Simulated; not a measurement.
{"material": "amorphous SiO₂/largely crystalline HfO₂ with an oxide layer of 75% Nd and 25% Dy", "family": "dipole layers between amorphous silica and largely crystalline hafnia", "design": {"dopant": "Dy", "codopant": "Nd", "share": 75}, "added_cations_1e14_per_cm2": {"Dy": 1.81, "Nd": 5.44}, "method": "Learned potentials made this structure. NEP89 quenched the two films, and PET-MAD relaxed them, and then, with every mass set to 25 u, melted the middle of the stack at 5000 K, held it at 3200 K for 4.5 ps, cooled it to 1400 K in 9 ps and then to 100 K, and relaxed it. r²SCAN in our DFT code at 500 eV (PAW, Γ point, dipole correction) then relaxed it for up to 12 steps, towards 0.12 eV/Å. Atoms tagged 0 stayed where the potentials put them, and those tagged 2 moved as one body. The undoped stacks' and crystalline oxides' values were calculated beforehand in our DFT code, with the same PAW files. A threshold shift is the vacuum step of a blank, which is the same stack with a layer of HfO₂, less this stack's. The learned potential is poor for open 4f shells, so it melted Y in place of Dy, and only the DFT relaxation tells the two apart. There Dy is trivalent, with its 4f electrons held in the core, so their levels are left out of the gap. The learned potential is poor for open 4f shells, so it melted La in place of Nd, and only the DFT relaxation tells the two apart. There Nd is trivalent, with its 4f electrons held in the core, so their levels are left out of the gap.", "check_against_measurements": "This method missed its check: for six elements, differences between mean shifts were 0.32 V off, where 0.25 was allowed and predicting no change gives 0.44. That supports a large change's direction, and not its size. The other quantities are unchecked. Measured with Dy alone, in other stacks: about −0.25 V from a 1 nm cap, of which an unknown share reached the interface (Van Elshocht et al., Journal of Vacuum Science and Technology B 27, 209, 2009). No measured shift was compared for Nd.", "limits": "There is no silicon channel, gate metal or fixed charge, and the layer was put at the interface by hand. The potentials have no explicit long-range electrostatics. PET-MAD's energies favour large dipoles more than r²SCAN's do, so it probably exaggerates differences between layers. The slab's free faces can set its gap. The melt's height is fixed by an assumed volume for each oxide, which the added thickness mostly repeats.", "note": "This is one small glass. Its step scatters from glass to glass by 0.6 to 1.2 V, depending on the layer, so only the mean of many is a prediction. A state's shares are as our DFT code divides it among the atoms, and another division would give other shares.", "caution": "Some of these results are doubtful; see the notes after them.", "zero_of_the_shifts": "The blank only adds HfO₂ to HfO₂, which should shift nothing, yet its vacuum step lies 0.26 ± 0.05 V from that of the stack with no layer, for an unknown cause. So the zero of these shifts is unsure by about that much, and those from the blank were mostly more negative than the measured ones.", "threshold_shift_of_all_cells_V": {"mean": -0.584, "standard_error": 0.072, "cells": 128, "mean_from_the_stack_with_no_layer": -0.319}, "r2SCAN": {"vacuum_step_hafnia_less_silica_eV": -0.758, "slab_gap_eV": 4.202, "highest_filled_state_shares": {"O": 0.95, "Si": 0.0, "Hf": 0.02, "Nd": 0.02, "Dy": 0.01}, "lowest_empty_state_shares": {"O": 0.49, "Si": 0.02, "Hf": 0.27, "Nd": 0.2, "Dy": 0.01}, "threshold_shift_V": -0.656, "largest_force_left_eV_per_angstrom": 0.375, "dopants": {"Dy": {"effective_coordination_number": 6.34, "oxygen_bond_angstrom": 2.287, "share_of_its_oxygens_on_Si": 0.36, "share_of_its_oxygens_on_Hf": 0.71}, "Nd": {"effective_coordination_number": 5.9, "oxygen_bond_angstrom": 2.431, "share_of_its_oxygens_on_Si": 0.38, "share_of_its_oxygens_on_Hf": 0.62}}, "Si_O_Si_bridges": 43, "oxygens_on_one_Si": 10, "O_O_bonds": 0}, "structure_from_the_learned_potentials": {"cell_angstrom": [10.5, 10.5, 29.0], "elements": "O O O O O Si Si O Si Si Si O Si Si O O O Si O Si Si O O Si Si Si O O O O O Si O O O O O O O O Si O O O Si O O O O O O O O Si O O O Si Si O Si Si Si O Si O Si O O O O O Hf O O O Hf O Hf O O O O O O O Hf O O O Hf Hf O O O O Hf O O O O O O Hf Hf O Hf O Hf O O Hf O O Hf Hf O O Hf O Hf O Hf O Hf O Hf O O Hf O Hf O O Hf O O O O O O O Hf Hf Nd O O O Dy O O Nd O Nd O O O Nd Dy O Nd Nd O O", "tags": "10101100000011110010110100110001001100111010000101011100101101001011011021122222121211221221222121211111111222211122211221121112221212122121121111111111111111111111", "positions_angstrom": [[9.545, 7.471, 10.315], [6.463, 9.793, 5.167], [8.818, 5.985, 12.297], [7.145, 3.904, 5.548], [10.345, 9.131, 16.31], [9.352, 0.782, 8.934], [5.062, 9.721, 6.005], [4.737, 3.018, 6.091], [2.286, 0.317, 6.085], [1.471, 7.931, 7.354], [6.609, 5.971, 8.44], [3.157, 4.156, 7.821], [10.258, 5.957, 13.145], [8.666, 6.116, 10.672], [1.224, 8.077, 8.932], [2.531, 5.396, 10.105], [5.326, 6.929, 8.066], [5.747, 4.28, 6.283], [2.175, 0.386, 12.48], [3.699, 2.698, 7.281], [0.208, 8.592, 10.061], [4.548, 1.95, 11.256], [3.79, 0.089, 5.449], [2.492, 5.448, 11.752], [8.681, 3.822, 6.116], [6.807, 9.943, 8.434], [9.976, 10.002, 9.71], [4.107, 9.225, 11.459], [4.597, 8.189, 5.895], [6.177, 4.528, 7.834], [0.676, 4.201, 8.46], [3.694, 1.763, 9.924], [8.748, 3.639, 7.736], [8.982, 10.395, 5.228], [0.943, 5.882, 12.036], [7.148, 6.076, 10.001], [1.889, 9.407, 6.796], [8.011, 6.479, 7.72], [9.781, 2.186, 9.68], [7.72, 0.712, 8.922], [2.172, 4.191, 9.1], [4.516, 2.015, 8.5], [2.758, 3.995, 12.39], [9.978, 0.842, 7.444], [9.97, 1.032, 5.828], [5.452, 10.163, 7.544], [8.366, 7.775, 5.405], [2.376, 2.789, 9.908], [2.732, 6.909, 7.101], [1.302, 8.932, 11.276], [0.962, 0.732, 5.221], [6.506, 9.994, 12.377], [7.305, 9.826, 15.026], [2.68, 9.962, 11.253], [9.45, 2.54, 5.469], [2.49, 1.681, 6.958], [5.885, 7.483, 12.069], [7.912, 9.303, 5.746], [5.725, 8.966, 11.389], [6.328, 9.179, 9.843], [9.066, 6.73, 6.46], [4.893, 6.724, 13.19], [4.341, 6.862, 6.756], [4.889, 5.607, 5.851], [7.562, 0.012, 13.513], [9.337, 5.275, 5.778], [9.743, 3.683, 8.996], [9.106, 10.194, 13.148], [0.046, 7.358, 6.79], [3.489, 6.548, 12.345], [9.315, 4.722, 10.141], [7.828, 9.237, 7.38], [9.499, 9.499, 22.293], [1.151, 8.05, 18.507], [9.215, 4.207, 18.219], [0.112, 0.75, 22.014], [6.83, 7.749, 23.384], [5.679, 2.499, 23.823], [4.239, 2.497, 22.304], [2.871, 9.491, 23.766], [3.496, 1.172, 17.751], [0.427, 6.0, 23.829], [0.842, 2.288, 16.78], [5.679, 6.003, 23.823], [0.174, 6.352, 16.637], [1.582, 6.061, 19.924], [6.831, 4.25, 23.389], [2.87, 5.994, 23.777], [3.609, 9.511, 20.1], [0.112, 4.248, 22.017], [9.496, 2.5, 22.296], [10.188, 9.542, 18.3], [2.834, 0.748, 21.818], [5.359, 4.247, 22.007], [2.87, 2.49, 23.782], [2.369, 9.451, 15.534], [9.498, 6.0, 22.292], [6.108, 3.298, 16.518], [0.427, 2.497, 23.833], [1.604, 2.603, 19.956], [4.11, 2.454, 20.086], [8.972, 7.723, 18.215], [6.788, 5.911, 19.369], [5.129, 2.457, 18.084], [0.007, 6.026, 18.642], [6.372, 0.787, 17.685], [2.356, 1.16, 15.782], [5.36, 7.746, 21.998], [4.242, 5.996, 22.303], [2.837, 7.735, 21.817], [8.118, 2.503, 23.761], [7.656, 7.682, 19.737], [9.219, 9.556, 20.125], [4.057, 6.01, 20.174], [1.579, 7.745, 23.402], [1.577, 4.244, 23.409], [8.087, 4.249, 21.804], [6.713, 2.621, 19.442], [2.964, 7.611, 19.633], [8.087, 0.754, 21.804], [6.828, 0.75, 23.387], [9.222, 5.999, 20.22], [2.791, 0.862, 19.684], [8.118, 9.5, 23.754], [2.782, 4.332, 19.651], [1.034, 0.413, 18.832], [7.656, 0.672, 19.594], [2.834, 4.237, 21.825], [0.428, 9.497, 23.83], [4.244, 9.496, 22.295], [9.202, 2.449, 20.192], [1.579, 0.745, 23.405], [9.036, 0.834, 18.066], [0.115, 7.75, 22.008], [7.873, 4.277, 19.726], [5.679, 9.499, 23.816], [8.119, 6.003, 23.756], [4.727, 7.702, 14.478], [8.089, 7.747, 21.801], [6.689, 9.407, 19.63], [6.498, 7.427, 16.605], [5.357, 0.749, 22.002], [0.113, 2.508, 18.634], [1.829, 7.74, 16.479], [4.97, 5.735, 16.307], [10.418, 4.596, 14.053], [5.33, 5.261, 13.8], [1.211, 4.373, 18.221], [0.603, 9.554, 13.714], [4.28, 0.952, 15.06], [7.201, 1.591, 13.822], [7.764, 1.728, 16.1], [0.741, 1.04, 14.508], [4.743, 2.675, 13.447], [2.892, 0.31, 9.884], [2.648, 6.068, 15.738], [3.979, 4.175, 18.021], [8.576, 7.678, 15.77], [1.248, 4.413, 15.914], [10.344, 7.352, 13.976], [5.079, 9.376, 16.07], [1.026, 2.538, 12.843], [2.557, 2.932, 14.765], [3.554, 7.722, 17.645]]}, "structure_after_r2SCAN": {"cell_angstrom": [10.5, 10.5, 29.0], "elements": "O O O O O Si Si O Si Si Si O Si Si O O O Si O Si Si O O Si Si Si O O O O O Si O O O O O O O O Si O O O Si O O O O O O O O Si O O O Si Si O Si Si Si O Si O Si O O O O O Hf O O O Hf O Hf O O O O O O O Hf O O O Hf Hf O O O O Hf O O O O O O Hf Hf O Hf O Hf O O Hf O O Hf Hf O O Hf O Hf O Hf O Hf O Hf O O Hf O Hf O O Hf O O O O O O O Hf Hf Nd O O O Dy O O Nd O Nd O O O Nd Dy O Nd Nd O O", "tags": "10101100000011110010110100110001001100111010000101011100101101001011011021122222121211221221222121211111111222211122211221121112221212122121121111111111111111111111", "positions_angstrom": [[9.47, 7.507, 10.187], [6.463, 9.793, 5.167], [8.792, 6.139, 12.247], [7.145, 3.904, 5.548], [9.751, 9.189, 15.56], [9.32, 0.818, 8.919], [5.062, 9.721, 6.005], [4.737, 3.018, 6.091], [2.286, 0.317, 6.085], [1.471, 7.931, 7.354], [6.609, 5.971, 8.44], [3.157, 4.156, 7.821], [10.316, 6.008, 12.938], [8.627, 6.164, 10.62], [1.212, 8.099, 8.918], [2.591, 5.532, 9.934], [5.326, 6.929, 8.066], [5.747, 4.28, 6.283], [2.12, 0.462, 12.384], [3.699, 2.698, 7.281], [0.145, 8.611, 9.989], [4.473, 1.975, 11.224], [3.79, 0.089, 5.449], [2.481, 5.603, 11.573], [8.681, 3.822, 6.116], [6.807, 9.943, 8.434], [9.917, 10.03, 9.684], [3.93, 9.148, 11.189], [4.597, 8.189, 5.895], [6.177, 4.528, 7.834], [0.676, 4.201, 8.46], [3.643, 1.79, 9.903], [8.748, 3.639, 7.736], [8.982, 10.395, 5.228], [0.897, 5.972, 11.721], [7.106, 6.07, 9.998], [1.889, 9.407, 6.796], [8.011, 6.479, 7.72], [9.773, 2.212, 9.685], [7.692, 0.742, 8.897], [2.176, 4.251, 9.069], [4.516, 2.015, 8.5], [2.798, 4.169, 12.181], [9.978, 0.842, 7.444], [9.97, 1.032, 5.828], [5.452, 10.163, 7.544], [8.366, 7.775, 5.405], [2.336, 2.859, 9.904], [2.732, 6.909, 7.101], [1.184, 8.998, 11.212], [0.962, 0.732, 5.221], [6.103, 10.161, 12.16], [6.783, 9.915, 14.79], [2.57, 10.021, 11.169], [9.45, 2.54, 5.469], [2.49, 1.681, 6.958], [5.822, 7.568, 11.99], [7.912, 9.303, 5.746], [5.548, 8.996, 11.235], [6.314, 9.132, 9.771], [9.066, 6.73, 6.46], [4.793, 6.819, 13.077], [4.341, 6.862, 6.756], [4.889, 5.607, 5.851], [7.152, 0.067, 13.311], [9.337, 5.275, 5.778], [9.735, 3.711, 8.994], [8.55, 9.835, 12.971], [0.046, 7.358, 6.79], [3.397, 6.729, 12.227], [9.292, 4.75, 10.135], [7.828, 9.237, 7.38], [8.764, 9.455, 21.51], [0.624, 8.034, 17.728], [8.363, 3.766, 17.216], [-0.623, 0.705, 21.23], [6.095, 7.705, 22.601], [4.944, 2.455, 23.04], [3.504, 2.453, 21.52], [2.136, 9.447, 22.982], [3.051, 0.908, 17.131], [-0.308, 5.956, 23.046], [0.692, 2.162, 16.319], [4.944, 5.958, 23.04], [-0.154, 6.197, 15.999], [0.946, 6.08, 19.235], [6.096, 4.206, 22.606], [2.135, 5.95, 22.994], [2.998, 9.472, 19.378], [-0.623, 4.204, 21.233], [8.761, 2.456, 21.512], [9.605, 9.508, 17.553], [2.099, 0.704, 21.035], [4.624, 4.203, 21.224], [2.136, 2.446, 22.999], [1.887, 9.49, 14.982], [8.763, 5.956, 21.509], [5.416, 3.442, 15.913], [-0.308, 2.453, 23.05], [0.936, 2.501, 19.296], [3.417, 2.478, 19.313], [8.545, 7.663, 17.408], [6.051, 5.672, 18.347], [4.461, 2.436, 17.405], [-0.549, 6.141, 17.943], [5.83, 0.886, 17.06], [2.032, 1.096, 15.156], [4.626, 7.702, 21.214], [3.507, 5.951, 21.519], [2.102, 7.691, 21.034], [7.383, 2.459, 22.978], [6.875, 7.555, 18.562], [8.52, 9.556, 19.309], [3.394, 5.925, 19.371], [0.844, 7.701, 22.619], [0.842, 4.2, 22.626], [7.352, 4.205, 21.021], [6.002, 2.581, 18.792], [2.353, 7.593, 18.892], [7.352, 0.709, 21.021], [6.093, 0.706, 22.603], [8.47, 5.876, 19.336], [2.152, 0.806, 18.974], [7.383, 9.456, 22.97], [2.028, 4.264, 18.949], [0.417, 0.3, 18.218], [7.018, 0.577, 18.859], [2.1, 4.193, 21.042], [-0.307, 9.453, 23.047], [3.509, 9.452, 21.512], [8.536, 2.409, 19.447], [0.844, 0.701, 22.621], [8.481, 0.807, 17.322], [-0.62, 7.706, 21.225], [7.257, 4.149, 18.885], [4.944, 9.455, 23.033], [7.384, 5.959, 22.973], [4.685, 7.763, 14.379], [7.354, 7.703, 21.018], [5.994, 9.354, 18.748], [6.155, 7.642, 16.589], [4.622, 0.705, 21.218], [-0.511, 2.353, 17.932], [1.354, 7.622, 15.681], [4.575, 5.862, 16.074], [10.443, 4.558, 13.643], [5.231, 5.362, 13.664], [0.334, 4.289, 17.715], [0.166, 9.706, 13.367], [4.056, 1.011, 14.745], [7.026, 1.676, 13.506], [7.3, 2.112, 15.716], [0.284, 1.237, 13.936], [4.553, 2.865, 13.337], [2.765, 0.388, 9.8], [2.39, 6.04, 15.121], [3.055, 4.055, 17.173], [7.979, 7.911, 15.012], [1.141, 4.298, 15.572], [10.532, 7.398, 13.746], [4.663, 9.546, 16.009], [0.98, 2.691, 12.382], [2.334, 2.899, 14.267], [3.105, 7.715, 16.995]]}, "notes_on_the_results": {"known_limit": "Where our DFT code holds a lanthanide's 4f shell in the core, it uses pslibrary's PAW files with an added f projector. That projector was set by agreement with VASP, so a repeat in VASP isn't wholly independent. "}, "run_times": ["melt and quench of 2 cells with the learned potential PET-MAD, 64 runs (164 atoms): 2,217 to 6,336 s each on 4 vCPUs (AMD EPYC, Intel Xeon).", "r²SCAN relaxation in our DFT code, 128 runs (164 atoms): 153 to 1,060 s each on 16 vCPUs (AMD EPYC, Intel Xeon).", "HSE06 single point in our DFT code, 4 runs (164 atoms): 430 to 1,171 s each on 16 vCPUs (AMD EPYC, Intel Xeon)."]}